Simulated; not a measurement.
{"formula": "AgSn2Te4", "space_group": "R-3m", "property": "Mössbauer parameters", "of": {"nucleus": "119Sn"}, "method": {"name": "r²SCAN+rVV10", "program": "dft", "known_error": "In our tests its isomer shifts missed 27 measured ones by 0.12 mm/s on average, and its splittings were typically a quarter off, and too large for tin(II)."}, "notes": ["The parameters are for atoms at rest. Velocities are for the γ ray of 23.87 keV. The splitting has the sign of eQVzz, for the excited level's tabulated quadrupole moment Q of −132 mb (Stone, IAEA, INDC(NDS)-0833, 2021).", "The isomer shift is against CaSnO₃ or SnO₂, from the density at the nucleus by a straight line that is fitted to the measured shifts of 27 sites. How well it ranks similar crystals hasn't been tested.", "Spin–orbit coupling is left out, which can move the gradients at and beside Sn and Te. In our tests it moved some heavy elements' by next to nothing, and Bi's in Bi₂Se₃ by over half."], "structure": {"cell": {"a": 4.207, "c": 40.416}, "sites": [["Ag", "3a", 0, 0, 0], ["Sn", "6c", 0, 0, 0.4207], ["Te", "6c", 0, 0, 0.1286], ["Te", "6c", 0, 0, 0.2929]], "relaxed_in": "r²SCAN+rVV10", "starting_structure": "a calculated one from the Alexandria database"}, "values": {"sites": {"Sn": {"isomer_shift_mm_per_s": 2.34, "quadrupole_splitting_mm_per_s": 0.02, "Vzz_1e21_V_per_m2": -0.29, "asymmetry": 0, "Vzz_axis": "along c"}}}, "ground_state": {"method": "r²SCAN+rVV10", "program": "dft", "energy_above_hull_meV_per_atom": 4, "magnetic_order": "none"}, "notes_on_the_results": {"notes": ["By Löwdin's projections, Sn's valence shell holds 1.57 s and 2.21 p electrons, of which the p orbital along the axis of Vzz holds 0.74 electrons, and the two across it 0.73 each on average. These counts move charge from anions to cations, so they compare only between sites with like neighbours, and to about 0.03 electron. In our tests an imbalance of under 0.2 electron followed the gradient poorly. In a few test crystals an s electron was worth about +3.6 mm/s of shift, and a p electron −0.4."]}, "run_times": {"this_property": ["r²SCAN+rVV10 single point with electric field gradients, 2 runs (7 atoms): 10 s (1,024 k-points) and 14 s (2,000 k-points) on 16 vCPUs (AMD EPYC).", "r²SCAN+rVV10 single point (7 atoms, 432 k-points): 23 s on 4 vCPUs (AMD EPYC).", "Together these used 7.9 vCPU-minutes."]}}